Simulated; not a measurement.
{"formula": "LaPdZn2Si", "space_group": "Imm2", "property": "Bader charges", "method": {"name": "r²SCAN, with Bader's analysis of the density", "program": "our DFT code", "known_error": "In our tests on over 100 crystals, our DFT code's and VASP's mean charges of an element differed by 0.01 e in the median, and by about 0.3 e at most, in perchlorates, where our DFT code's match a calculation with all the electrons."}, "notes": ["Sites are numbered by element in the order of the structure's list, and are given only where an element's atoms differ by 0.05 e or more.", "A Bader charge is not an oxidation state: in a salt it's usually smaller, and in an alloy it also counts how the atoms share the space.", "Our own script averages the atoms' charges, and gives any maximum of the density on a bond between two like atoms of a non-metal or metalloid to those atoms.", "Electrons between the atoms, as in an electride, count as an atom's unless the density has a maximum there."], "values": {"mean_charges_e": {"La": 1.55, "Pd": -0.88, "Zn": -0.12, "Si": -0.43}, "charges_of_unlike_sites_e": {"Zn1": -0.17, "Zn2": -0.06}, "mean_basin_volumes_Å3": {"La": 21.9, "Pd": 21.1, "Zn": 16.1, "Si": 18.9}}, "structure": {"cell": {"a": 4.265, "b": 4.334, "c": 10.181}, "sites": [["La", "2a", 0, 0, 0], ["Pd", "2b", 0, 0.5, 0.263], ["Zn", "2a", 0, 0, 0.6193], ["Zn", "2b", 0, 0.5, 0.7514], ["Si", "2a", 0, 0, 0.3785]], "relaxed_in": "r²SCAN", "starting_structure": "a calculated one from the Alexandria database"}, "ground_state": {"method": "r²SCAN", "program": "our DFT code", "energy_above_hull_meV_per_atom": 38, "magnetic_order": "none"}, "run_times": {"this_property": ["Our DFT code, r²SCAN single point with Bader charges (5 atoms, 960 k-points): 32 s on 4 vCPUs (AMD EPYC)."]}}